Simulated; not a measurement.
{"formula": "Mg2Co3Ni", "space_group": "R-3m", "property": "Bader charges", "method": {"name": "r²SCAN, with Bader's analysis of the density", "program": "our DFT code", "known_error": "In our tests on over 100 crystals, our DFT code's and VASP's mean charges of an element differed by 0.01 e in the median, and by about 0.3 e at most, in perchlorates, where our DFT code's match a calculation with all the electrons."}, "notes": ["A Bader charge is not an oxidation state: in a salt it's usually smaller, and in an alloy it also counts how the atoms share the space.", "Our own script averages the atoms' charges, and gives any maximum of the density on a bond between two like atoms of a non-metal or metalloid to those atoms.", "Electrons between the atoms, as in an electride, count as an atom's unless the density has a maximum there.", "The remaining notes are on the crystal's structure and ground state.", "r²SCAN puts the magnetic metals Cr, Fe and Co too low in energy beside many of their compounds, so one that has been made can seem unstable, most of all where that element is among its competing phases.", "r²SCAN can give a metal moments that are too large, or that the real one lacks, and can choose the wrong order."], "values": {"mean_charges_e": {"Mg": 1.58, "Co": -0.73, "Ni": -0.98}, "mean_basin_volumes_Å3": {"Mg": 5.6, "Co": 16.8, "Ni": 17.6}}, "structure": {"cell": {"a": 4.748, "c": 12.18}, "sites": [["Mg", "6c", 0, 0, 0.3741], ["Co", "9d", 0.5, 0, 0.5], ["Ni", "3a", 0, 0, 0]], "relaxed_in": "r²SCAN", "starting_structure": "a calculated one from the Alexandria database"}, "ground_state": {"method": "r²SCAN", "program": "our DFT code", "energy_above_hull_meV_per_atom": 50, "magnetic_order": "ferromagnetic"}, "run_times": {"this_property": ["Our DFT code, r²SCAN single point with Bader charges (6 atoms, 1,296 k-points, spin-polarised): 70 s on 4 vCPUs (AMD EPYC)."]}}